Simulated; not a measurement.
{"material": "β-Al₀.₂₅In₀.₅Ga₁.₂₅O₃/β-Al₀.₂₅Ga₁.₇₅O₃ on β-Ga₂O₃(010)", "family": "junctions of β-Ga₂O₃'s alloys", "design": {"substrate": "beta-Ga2O3", "face": "010", "first": "beta-Al0.25In0.5Ga1.25O3", "second": "beta-Al0.25Ga1.75O3"}, "junction": "β-Al₀.₂₅In₀.₅Ga₁.₂₅O₃/β-Al₀.₂₅Ga₁.₇₅O₃ on β-Ga₂O₃(010)", "structure": "β-gallia", "substrate": "β-Ga₂O₃", "face": "(010)", "method": {"program": "dft", "version": "0.2.0 for most permittivities and relaxations of superlattices", "settings": "PAW at 520 eV. Each layer is relaxed in r²SCAN as a strained bulk crystal. Its band edges are those of a dielectric-dependent hybrid, which is PBE0 with its share of exact exchange set once to the inverse of the layer's electronic permittivity in r²SCAN. r²SCAN adds the shifts from a finer k-mesh and from spin–orbit coupling. The potentials at the atoms of an r²SCAN superlattice line up the two layers, whose middles are held while the interfaces relax, and the barriers are the mean of its two interfaces'."}, "check_against_measurements": {"summary": "The barrier for electrons was compared with 10 measured junctions of β-(Al,Ga)₂O₃ on β-Ga₂O₃ (Bhuiyan et al., 2020, 2021 and 2023; Wakabayashi et al., 2018), each a valence offset from photoemission plus measured gaps, with up to 52% Al, which was rounded to eighths. Its mean error was 0.07 eV in a value and 0.12 eV in a change between two junctions, but nine of the ten come from one laboratory and are uncertain by 0.15 to 0.2 eV, and four are on (100), which isn't offered here since its calculated value depends by up to 0.2 eV on where the alloy's cell is cut. The barrier for holes, on which the type of alignment rests, failed its check, and the face's effect, alloys with In or more Al, other substrates and the gaps are unchecked.", "properties": {"barrier for electrons": {"bar": "met", "least_change_taken_as_resolved": "0.2 eV"}}, "failed": {"barrier for holes": "an error in a change of 0.133 eV, against a bar of 0.06 and 0.125 for predicting no change"}}, "warnings": "An alloy is one small ordered cell, the interfaces are undoped, and the atoms don't vibrate. Whether a layer could be grown, or would relax its strain, separate or take another structure, is untested.", "definitions": "The barrier for electrons is the second layer's conduction edge less the first's, and that for holes is the first's valence edge less the second's. Of the four methods, the last is the result, and the only one that the check against measurements speaks of. The substrate only sets the lattice in the plane. Strain is positive under tension, against a lattice that in an alloy is interpolated linearly between calculated ones.", "barriers_from_the_first_layer_into_the_second_eV": {"r²SCAN": {"electrons": 0.487, "holes": 0.079}, "HSE06": {"electrons": 0.518, "holes": 0.098}, "dielectric-dependent hybrid": {"electrons": 0.536, "holes": 0.122}, "that hybrid with spin–orbit coupling": {"electrons": 0.536, "holes": 0.121}}, "calculated_alignment": "straddling (type I)", "layers": [{"material": "β-Al₀.₂₅In₀.₅Ga₁.₂₅O₃", "is_an_ordered_model_of_an_alloy": true, "strains_along_the_cell_vectors_in_the_plane_percent": [-1.38, -2.45], "principal_strains_in_the_plane_percent": [-3.1, -1.11], "strain_along_the_growth_percent": 1.56, "mean_bonds_A": {"In–O": 2.13, "Al–O": 1.965, "Ga–O": 2.013, "Ga–O in tetrahedra": 1.839}, "electronic_permittivity_r2scan": 3.72, "share_of_exact_exchange": 0.269, "orbitals_of_the_edges_r2scan": {"valence": {"O 2p": 0.985, "Ga 3d": 0.011}, "conduction": {"O 2s": 0.292, "O 2p": 0.061, "In 5s": 0.196, "In 5p": 0.008, "Al 3s": 0.04, "Ga 4s": 0.389, "Ga 4p": 0.012}}, "gap_eV": {"r²SCAN": 2.587, "HSE06": 3.676, "dielectric-dependent hybrid": 4.58, "that hybrid with spin–orbit coupling": 4.582}, "structure_before_relaxing_A": {"symbols": ["O", "O", "O", "O", "O", "O", "O", "O", "O", "O", "O", "O", "In", "In", "Al", "Ga", "Ga", "Ga", "Ga", "Ga"], "cell": [[5.809, 0.0, 0.0], [-2.925066, 11.899769, 0.0], [0.0, 0.0, 3.157062]], "positions": [[0.156354, 1.963462, 0.0], [2.764431, 2.05866, 0.0], [0.04208, 5.902285, 0.0], [2.841854, 5.997484, 0.0], [0.119503, 9.841109, 0.0], [2.72758, 9.936307, 0.0], [4.304387, 0.047599, 1.578531], [1.582036, 3.891225, 1.578531], [4.190113, 3.986423, 1.578531], [-1.306179, 7.913346, 1.578531], [1.301898, 8.008545, 1.578531], [-1.420453, 11.85217, 1.578531], [2.990452, 4.045922, 0.0], [-0.106518, 7.853848, 0.0], [1.356015, 1.903963, 1.578531], [1.527919, 9.995806, 1.578531], [4.354899, 1.070979, 0.0], [-1.470965, 10.82879, 0.0], [-0.008432, 4.878905, 1.578531], [2.892366, 7.020864, 1.578531]]}, "structure_after_relaxing_A": {"symbols": ["O", "O", "O", "O", "O", "O", "O", "O", "O", "O", "O", "O", "In", "In", "Al", "Ga", "Ga", "Ga", "Ga", "Ga"], "cell": [[5.809, 0.0, 0.0], [-2.925066, 11.899769, 0.0], [0.0, 0.0, 3.165765]], "positions": [[0.203464, 1.845783, -0.0], [2.67586, 1.873616, 0.0], [0.049843, 5.74516, -0.0], [2.825002, 6.118782, 0.0], [0.179458, 10.02687, -0.0], [2.751245, 10.048528, -0.0], [4.339961, 0.11527, 1.582882], [1.483257, 3.700347, 1.582882], [4.283417, 3.840409, 1.582882], [-1.41233, 8.013077, 1.582882], [1.376556, 8.134524, 1.582882], [-1.459439, 11.873457, 1.582882], [2.944301, 4.003379, 0.0], [-0.081469, 7.884607, -0.0], [1.30467, 1.785459, 1.582882], [1.595114, 10.135021, 1.582882], [4.351385, 1.062431, 0.0], [-1.442604, 10.926703, -0.0], [0.000137, 4.782432, 1.582882], [2.871512, 7.081836, 1.582882]]}}, {"material": "β-Al₀.₂₅Ga₁.₇₅O₃", "is_an_ordered_model_of_an_alloy": true, "strains_along_the_cell_vectors_in_the_plane_percent": [0.41, 0.46], "principal_strains_in_the_plane_percent": [0.41, 0.48], "strain_along_the_growth_percent": -0.43, "mean_bonds_A": {"Al–O": 1.945, "Ga–O": 1.997, "Ga–O in tetrahedra": 1.846}, "electronic_permittivity_r2scan": 3.67, "share_of_exact_exchange": 0.272, "orbitals_of_the_edges_r2scan": {"valence": {"O 2p": 0.985, "Ga 4p": 0.006, "Ga 3d": 0.006}, "conduction": {"O 2s": 0.312, "O 2p": 0.026, "Al 3s": 0.039, "Ga 4s": 0.607, "Ga 4p": 0.015}}, "gap_eV": {"r²SCAN": 3.154, "HSE06": 4.292, "dielectric-dependent hybrid": 5.239, "that hybrid with spin–orbit coupling": 5.24}, "structure_before_relaxing_A": {"symbols": ["O", "O", "O", "O", "O", "O", "O", "O", "O", "O", "O", "O", "Al", "Ga", "Ga", "Ga", "Ga", "Ga", "Ga", "Ga"], "cell": [[5.809, 0.0, 0.0], [-2.925066, 11.899769, 0.0], [0.0, 0.0, 3.014985]], "positions": [[0.156354, 1.963462, 0.0], [2.764431, 2.05866, 0.0], [0.04208, 5.902285, 0.0], [2.841854, 5.997484, 0.0], [0.119503, 9.841109, 0.0], [2.72758, 9.936307, 0.0], [4.304387, 0.047599, 1.507493], [1.582036, 3.891225, 1.507493], [4.190113, 3.986423, 1.507493], [-1.306179, 7.913346, 1.507493], [1.301898, 8.008545, 1.507493], [-1.420453, 11.85217, 1.507493], [2.990452, 4.045922, 0.0], [-0.106518, 7.853848, 0.0], [1.356015, 1.903963, 1.507493], [1.527919, 9.995806, 1.507493], [4.354899, 1.070979, 0.0], [-1.470965, 10.82879, 0.0], [-0.008432, 4.878905, 1.507493], [2.892366, 7.020864, 1.507493]]}, "structure_after_relaxing_A": {"symbols": ["O", "O", "O", "O", "O", "O", "O", "O", "O", "O", "O", "O", "Al", "Ga", "Ga", "Ga", "Ga", "Ga", "Ga", "Ga"], "cell": [[5.809, 0.0, 0.0], [-2.925066, 11.899769, 0.0], [0.0, 0.0, 3.009877]], "positions": [[0.160487, 1.993425, 0.0], [2.79136, 2.129432, 0.0], [0.03143, 5.880489, 0.0], [2.842587, 5.92308, 0.0], [0.115785, 9.829417, 0.0], [2.735962, 9.956781, 0.0], [4.311138, 0.058715, 1.504938], [1.615019, 3.909708, 1.504938], [4.132336, 4.01775, 1.504938], [-1.324289, 7.877501, 1.504938], [1.308981, 7.993755, 1.504938], [-1.411767, 11.883042, 1.504938], [2.973799, 4.062206, 0.0], [-0.103024, 7.811971, 0.0], [1.385064, 1.917858, 1.504938], [1.520453, 10.008525, 1.504938], [4.359147, 1.108296, 0.0], [-1.46156, 10.830242, 0.0], [-0.025392, 4.829126, 1.504938], [2.881826, 6.976373, 1.504938]]}}], "superlattice": {"thicknesses_A": {"β-Al₀.₂₅Ga₁.₇₅O₃": 10.5, "β-Al₀.₂₅In₀.₅Ga₁.₂₅O₃": 11.1}, "atoms_held": [2, 5, 9, 12, 16, 19, 22, 25, 29, 32, 36, 39, 44, 47, 50, 53, 58, 61, 64, 67, 71, 74, 78, 81, 85, 88, 93, 96, 100, 103, 107, 110, 113, 116, 121, 124, 127, 130, 135, 138], "structure_before_relaxing_A": {"symbols": ["O", "O", "O", "O", "O", "O", "O", "O", "O", "O", "O", "O", "O", "O", "O", "O", "O", "O", "O", "O", "O", "O", "O", "O", "O", "O", "O", "O", "O", "O", "O", "O", "O", "O", "O", "O", "O", "O", "O", "O", "O", "O", "Al", "Al", "Al", "Al", "Ga", "Ga", "Ga", "Ga", "Ga", "Ga", "Ga", "Ga", "Ga", "Ga", "Ga", "Ga", "Ga", "Ga", "Ga", "Ga", "Ga", "Ga", "Ga", "Ga", "Ga", "Ga", "Ga", "Ga", "O", "O", "O", "O", "O", "O", "O", "O", "O", "O", "O", "O", "O", "O", "O", "O", "O", "O", "O", "O", "O", "O", "O", "O", "O", "O", "O", "O", "O", "O", "O", "O", "O", "O", "O", "O", "O", "O", "O", "O", "O", "O", "In", "In", "In", "In", "In", "In", "In", "Al", "Al", "Al", "Al", "Ga", "Ga", "Ga", "Ga", "Ga", "Ga", "Ga", "Ga", "Ga", "Ga", "Ga", "Ga", "Ga", "Ga", "Ga", "Ga", "Ga"], "cell": [[5.809, 0.0, 0.0], [-2.925066, 11.899769, 0.0], [0.0, 0.0, 21.614747]], "positions": [[0.160487, 1.993425, 0.0], [0.160487, 1.993425, 3.009877], [0.160487, 1.993425, 6.019754], [0.160487, 1.993425, 9.029631], [2.79136, 2.129432, 3.009877], [2.79136, 2.129432, 6.019754], [2.79136, 2.129432, 9.029631], [0.03143, 5.880489, 0.0], [0.03143, 5.880489, 3.009877], [0.03143, 5.880489, 6.019754], [0.03143, 5.880489, 9.029631], [2.842587, 5.92308, 3.009877], [2.842587, 5.92308, 6.019754], [2.842587, 5.92308, 9.029631], [0.115785, 9.829417, 0.0], [0.115785, 9.829417, 3.009877], [0.115785, 9.829417, 6.019754], [0.115785, 9.829417, 9.029631], [2.735962, 9.956781, 3.009877], [2.735962, 9.956781, 6.019754], [2.735962, 9.956781, 9.029631], [4.311138, 0.058715, 1.504938], [4.311138, 0.058715, 4.514815], [4.311138, 0.058715, 7.524692], [1.615019, 3.909708, 1.504938], [1.615019, 3.909708, 4.514815], [1.615019, 3.909708, 7.524692], [1.615019, 3.909708, 10.534569], [4.132336, 4.01775, 1.504938], [4.132336, 4.01775, 4.514815], [4.132336, 4.01775, 7.524692], [-1.324289, 7.877501, 1.504938], [-1.324289, 7.877501, 4.514815], [-1.324289, 7.877501, 7.524692], [-1.324289, 7.877501, 10.534569], [1.308981, 7.993755, 1.504938], [1.308981, 7.993755, 4.514815], [1.308981, 7.993755, 7.524692], [-1.411767, 11.883042, 1.504938], [-1.411767, 11.883042, 4.514815], [-1.411767, 11.883042, 7.524692], [-1.411767, 11.883042, 10.534569], [2.973799, 4.062206, 0.0], [2.973799, 4.062206, 3.009877], [2.973799, 4.062206, 6.019754], [2.973799, 4.062206, 9.029631], [-0.103024, 7.811971, 3.009877], [-0.103024, 7.811971, 6.019754], [-0.103024, 7.811971, 9.029631], [1.385064, 1.917858, 1.504938], [1.385064, 1.917858, 4.514815], [1.385064, 1.917858, 7.524692], [1.520453, 10.008525, 1.504938], [1.520453, 10.008525, 4.514815], [1.520453, 10.008525, 7.524692], [1.520453, 10.008525, 10.534569], [4.359147, 1.108296, 0.0], [4.359147, 1.108296, 3.009877], [4.359147, 1.108296, 6.019754], [4.359147, 1.108296, 9.029631], [-1.46156, 10.830242, 3.009877], [-1.46156, 10.830242, 6.019754], [-1.46156, 10.830242, 9.029631], [-0.025392, 4.829126, 1.504938], [-0.025392, 4.829126, 4.514815], [-0.025392, 4.829126, 7.524692], [2.881826, 6.976373, 1.504938], [2.881826, 6.976373, 4.514815], [2.881826, 6.976373, 7.524692], [2.881826, 6.976373, 10.534569], [0.203464, 1.845783, 12.117452], [0.203464, 1.845783, 15.283217], [0.203464, 1.845783, 18.448982], [2.67586, 1.873616, 12.117452], [2.67586, 1.873616, 15.283217], [2.67586, 1.873616, 18.448982], [2.67586, 1.873616, 0.0], [0.049843, 5.74516, 12.117452], [0.049843, 5.74516, 15.283217], [0.049843, 5.74516, 18.448982], [2.825002, 6.118782, 12.117452], [2.825002, 6.118782, 15.283217], [2.825002, 6.118782, 18.448982], [2.825002, 6.118782, 0.0], [0.179458, 10.02687, 12.117452], [0.179458, 10.02687, 15.283217], [0.179458, 10.02687, 18.448982], [2.751245, 10.048528, 12.117452], [2.751245, 10.048528, 15.283217], [2.751245, 10.048528, 18.448982], [2.751245, 10.048528, 0.0], [4.339961, 0.11527, 10.534569], [4.339961, 0.11527, 13.700334], [4.339961, 0.11527, 16.866099], [4.339961, 0.11527, 20.031864], [1.483257, 3.700347, 13.700334], [1.483257, 3.700347, 16.866099], [1.483257, 3.700347, 20.031864], [4.283417, 3.840409, 10.534569], [4.283417, 3.840409, 13.700334], [4.283417, 3.840409, 16.866099], [4.283417, 3.840409, 20.031864], [-1.41233, 8.013077, 13.700334], [-1.41233, 8.013077, 16.866099], [-1.41233, 8.013077, 20.031864], [1.376556, 8.134524, 10.534569], [1.376556, 8.134524, 13.700334], [1.376556, 8.134524, 16.866099], [1.376556, 8.134524, 20.031864], [-1.459439, 11.873457, 13.700334], [-1.459439, 11.873457, 16.866099], [-1.459439, 11.873457, 20.031864], [2.944301, 4.003379, 12.117452], [2.944301, 4.003379, 15.283217], [2.944301, 4.003379, 18.448982], [-0.081469, 7.884607, 12.117452], [-0.081469, 7.884607, 15.283217], [-0.081469, 7.884607, 18.448982], [-0.081469, 7.884607, 0.0], [1.30467, 1.785459, 10.534569], [1.30467, 1.785459, 13.700334], [1.30467, 1.785459, 16.866099], [1.30467, 1.785459, 20.031864], [1.595114, 10.135021, 13.700334], [1.595114, 10.135021, 16.866099], [1.595114, 10.135021, 20.031864], [4.351385, 1.062431, 12.117452], [4.351385, 1.062431, 15.283217], [4.351385, 1.062431, 18.448982], [-1.442604, 10.926703, 12.117452], [-1.442604, 10.926703, 15.283217], [-1.442604, 10.926703, 18.448982], [-1.442604, 10.926703, 0.0], [0.000137, 4.782432, 10.534569], [0.000137, 4.782432, 13.700334], [0.000137, 4.782432, 16.866099], [0.000137, 4.782432, 20.031864], [2.871512, 7.081836, 13.700334], [2.871512, 7.081836, 16.866099], [2.871512, 7.081836, 20.031864]]}, "structure_after_relaxing_A": {"symbols": ["O", "O", "O", "O", "O", "O", "O", "O", "O", "O", "O", "O", "O", "O", "O", "O", "O", "O", "O", "O", "O", "O", "O", "O", "O", "O", "O", "O", "O", "O", "O", "O", "O", "O", "O", "O", "O", "O", "O", "O", "O", "O", "Al", "Al", "Al", "Al", "Ga", "Ga", "Ga", "Ga", "Ga", "Ga", "Ga", "Ga", "Ga", "Ga", "Ga", "Ga", "Ga", "Ga", "Ga", "Ga", "Ga", "Ga", "Ga", "Ga", "Ga", "Ga", "Ga", "Ga", "O", "O", "O", "O", "O", "O", "O", "O", "O", "O", "O", "O", "O", "O", "O", "O", "O", "O", "O", "O", "O", "O", "O", "O", "O", "O", "O", "O", "O", "O", "O", "O", "O", "O", "O", "O", "O", "O", "O", "O", "O", "O", "In", "In", "In", "In", "In", "In", "In", "Al", "Al", "Al", "Al", "Ga", "Ga", "Ga", "Ga", "Ga", "Ga", "Ga", "Ga", "Ga", "Ga", "Ga", "Ga", "Ga", "Ga", "Ga", "Ga", "Ga"], "cell": [[5.809, 0.0, 0.0], [-2.925066, 11.899769, 0.0], [0.0, 0.0, 21.614747]], "positions": [[0.202497, 1.912113, -0.122976], [0.164323, 1.997344, 2.985929], [0.160487, 1.993425, 6.019754], [0.203608, 1.915263, 9.110825], [2.786535, 2.119446, 3.008461], [2.79136, 2.129432, 6.019754], [2.769858, 2.083981, 9.066544], [0.041967, 5.758811, -0.049529], [0.024522, 5.86182, 2.985845], [0.03143, 5.880489, 6.019754], [0.050531, 5.906368, 9.041196], [2.814451, 5.88716, 3.023303], [2.842587, 5.92308, 6.019754], [2.821658, 5.897574, 9.047728], [0.16706, 9.982941, -0.050542], [0.122812, 9.841361, 2.999837], [0.115785, 9.829417, 6.019754], [0.122053, 9.86287, 9.030595], [2.730448, 10.003831, 3.00433], [2.735962, 9.956781, 6.019754], [2.735214, 10.001685, 9.053698], [4.332258, 0.100448, 1.468565], [4.311138, 0.058715, 4.514815], [4.319915, 0.078928, 7.538955], [1.60516, 3.87227, 1.478859], [1.615019, 3.909708, 4.514815], [1.605673, 3.896442, 7.527572], [1.551415, 3.787569, 10.44412], [4.105202, 3.989049, 1.51257], [4.132336, 4.01775, 4.514815], [4.134393, 4.013271, 7.502471], [-1.414001, 7.88971, 1.637458], [-1.324289, 7.877501, 4.514815], [-1.331594, 7.868928, 7.505211], [-1.369324, 7.9312, 10.412599], [1.351815, 8.026105, 1.57739], [1.308981, 7.993755, 4.514815], [1.315564, 8.002248, 7.521611], [-1.408067, 11.882772, 1.485863], [-1.411767, 11.883042, 4.514815], [-1.408658, 11.873104, 7.528595], [-1.425616, 11.906397, 10.575751], [2.942241, 4.000889, 0.022975], [2.965736, 4.033099, 3.027687], [2.973799, 4.062206, 6.019754], [2.95379, 4.013348, 8.972368], [-0.096929, 7.817814, 3.040396], [-0.103024, 7.811971, 6.019754], [-0.092091, 7.856371, 8.983059], [1.368714, 1.88788, 1.451377], [1.385064, 1.917858, 4.514815], [1.37203, 1.890333, 7.552147], [1.559188, 10.065674, 1.47616], [1.520453, 10.008525, 4.514815], [1.528623, 10.038012, 7.538951], [1.556979, 10.071605, 10.589362], [4.360665, 1.1122, -0.074127], [4.361149, 1.108605, 3.001189], [4.359147, 1.108296, 6.019754], [4.364815, 1.111958, 9.066251], [-1.45051, 10.837889, 2.999249], [-1.46156, 10.830242, 6.019754], [-1.454479, 10.857786, 9.064742], [-0.044271, 4.774043, 1.498147], [-0.025392, 4.829126, 4.514815], [-0.029024, 4.841395, 7.534339], [2.852578, 6.923786, 1.514182], [2.881826, 6.976373, 4.514815], [2.877885, 6.963406, 7.534853], [2.873035, 7.025083, 10.505484], [0.208815, 1.894562, 12.134009], [0.203464, 1.845783, 15.283217], [0.203019, 1.894443, 18.447463], [2.697466, 1.912841, 12.107246], [2.67586, 1.873616, 15.283217], [2.688974, 1.893364, 18.455586], [2.761249, 2.072678, -0.074187], [0.023633, 5.702853, 12.125108], [0.049843, 5.74516, 15.283217], [-0.006915, 5.691482, 18.472048], [2.832793, 6.145743, 12.134927], [2.825002, 6.118782, 15.283217], [2.785954, 6.101447, 18.419863], [2.823247, 5.911967, -0.053206], [0.167232, 9.988005, 12.117547], [0.179458, 10.02687, 15.283217], [0.176974, 9.999662, 18.451418], [2.759213, 10.017465, 12.134852], [2.751245, 10.048528, 15.283217], [2.757407, 10.055433, 18.435803], [2.759648, 10.010055, -0.060474], [4.325889, 0.079894, 10.585043], [4.341035, 0.105699, 13.702841], [4.339961, 0.11527, 16.866099], [4.335993, 0.097084, 20.00655], [1.506536, 3.708414, 13.687391], [1.483257, 3.700347, 16.866099], [1.550761, 3.760808, 20.130769], [4.204157, 3.951943, 10.355562], [4.279679, 3.827269, 13.68585], [4.283417, 3.840409, 16.866099], [4.164898, 3.92383, 20.224123], [-1.402546, 8.018231, 13.685828], [-1.41233, 8.013077, 16.866099], [-1.457009, 7.962871, 20.029719], [1.340879, 8.059402, 10.47167], [1.361636, 8.128696, 13.688203], [1.376556, 8.134524, 16.866099], [1.373143, 8.086132, 20.031163], [-1.453006, 11.88804, 13.702315], [-1.459439, 11.873457, 16.866099], [-1.429159, 11.914344, 20.005139], [2.983631, 4.047617, 12.062143], [2.944301, 4.003379, 15.283217], [2.972637, 4.015947, 18.493944], [-0.103169, 7.832638, 12.072288], [-0.081469, 7.884607, 15.283217], [-0.092561, 7.838485, 18.462945], [-0.12483, 7.845421, 0.004646], [1.368024, 1.852246, 10.600214], [1.317214, 1.809225, 13.714952], [1.30467, 1.785459, 16.866099], [1.361127, 1.848028, 19.991444], [1.586616, 10.114191, 13.706635], [1.595114, 10.135021, 16.866099], [1.58786, 10.093234, 19.99631], [4.36833, 1.070553, 12.137677], [4.351385, 1.062431, 15.283217], [4.366795, 1.063519, 18.442448], [-1.443539, 10.920359, 12.13688], [-1.442604, 10.926703, 15.283217], [-1.431797, 10.920615, 18.444057], [-1.448147, 10.909484, -0.072925], [-0.003097, 4.795761, 10.507195], [0.005305, 4.76235, 13.710291], [0.000137, 4.782432, 16.866099], [-0.024764, 4.721805, 20.063825], [2.871675, 7.09742, 13.711139], [2.871512, 7.081836, 16.866099], [2.845795, 6.98041, 20.046953]]}}, "run_times": ["r²SCAN relaxation of a strained layer in the DFT code, 2 runs (20 atoms): 35 to 64 s each on 16 vCPUs (AMD EPYC).", "r²SCAN bands and permittivity of a strained layer in the DFT code, 2 runs (20 atoms): 416 to 620 s each on 16 vCPUs (AMD EPYC, Intel Xeon).", "r²SCAN, HSE06, dielectric-dependent hybrid and spin–orbit levels of a strained layer in the DFT code, 2 runs (20 atoms): 196 to 257 s each on 16 vCPUs (Intel Xeon).", "r²SCAN relaxation of the superlattice (140 atoms): 133 s on 16 vCPUs (AMD EPYC)."]}